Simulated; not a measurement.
{"formula": "ZrGeO4", "space_group": "I4_1/a", "property": "Seebeck coefficient against doping and temperature", "of": {"carriers": "holes"}, "method": {"name": "Boltzmann equation at a constant relaxation time, on HSE06's bands with spin–orbit coupling, as our own script fitted them to its levels and r²SCAN's", "program": "The DFT code and BoltzTraP2 26.3.1", "known_error": "In our only tests with gaps over 1 eV in r²SCAN, on three oxides and TiCoSb, whose gaps reach 2.2 eV, it fell short of all 14 measured coefficients, typically by a third."}, "notes": ["BoltzTraP2 interpolated the bands from 417 k-points that symmetry leaves distinct, and misses further points near the edges by about 1 meV.", "Each mass is that of one parabolic band with as many holes and the same conductivity or Seebeck coefficient.", "The values without an axis are for grains of all orientations side by side.", "While one sign of carrier conducts, the coefficient depends on how the relaxation time changes with energy, and not on its length. The second set of values has scattering in proportion to the density of states, which in doped crystals missed measurements by more, nearly always falling short, and sometimes had the wrong sign.", "Doping only moves the Fermi level in the static crystal's bands, which is crude at 10²¹ per cm³. Phonon drag and polarons are left out, and whether the crystal can be so doped or so heated isn't calculated.", "The remaining notes are on the crystal's structure and ground state.", "The gap in r²SCAN is typically 20 to 30% too narrow, by our tests."], "caution": "Some of these results are doubtful; see the notes after them.", "structure": {"origin_choice": 2, "cell": {"a": 4.873, "c": 10.594}, "sites": [["Zr", "4a", 0, 0.25, 0.125], ["Ge", "4b", 0, 0.25, 0.625], ["O", "16f", 0.1721, 0.0165, 0.2934]], "relaxed_in": "r²SCAN", "starting_structure": "a measured one from the Crystallography Open Database"}, "values": {"net_doping_per_cm3": [1e+18, 1e+19, 1e+20, 1e+21], "seebeck_coefficient_microvolt_per_K": {"300 K": [752, 554, 358, 175], "600 K": [836, 638, 440, 245], "900 K": [876, 677, 479, 282]}, "seebeck_coefficient_with_scattering_by_density_of_states_microvolt_per_K": {"300 K": [671, 473, 280, 121], "600 K": [784, 586, 389, 201], "900 K": [843, 645, 447, 253]}, "seebeck_coefficient_by_axis_microvolt_per_K": {"a": {"300 K": [751, 553, 357, 174], "600 K": [831, 633, 435, 239], "900 K": [867, 669, 471, 273]}, "c": {"300 K": [767, 569, 374, 204], "600 K": [901, 703, 505, 312], "900 K": [946, 748, 550, 352]}}, "conductivity_over_relaxation_time_1e18_per_ohm_m_s": {"300 K": [0.009, 0.09, 0.89, 8.3], "600 K": [0.0072, 0.072, 0.72, 6.9], "900 K": [0.006, 0.06, 0.6, 5.9]}, "conductivity_over_relaxation_time_by_axis_1e18_per_ohm_m_s": {"a": {"300 K": [0.013, 0.13, 1.3, 12], "600 K": [0.01, 0.1, 0.99, 9.5], "900 K": [0.0081, 0.081, 0.81, 7.8]}, "c": {"300 K": [0.0015, 0.015, 0.15, 1.4], "600 K": [0.0017, 0.017, 0.17, 1.7], "900 K": [0.0019, 0.019, 0.19, 2.0]}}, "fermi_level_below_the_valence_band_top_eV": {"300 K": [-0.16, -0.1, -0.04, 0.04], "600 K": [-0.38, -0.26, -0.14, -0.01], "900 K": [-0.62, -0.44, -0.26, -0.08]}, "conductivity_mass_in_electron_masses": {"300 K": [3.1, 3.1, 3.2, 3.4], "600 K": [3.9, 3.9, 3.9, 4.1], "900 K": [4.7, 4.7, 4.7, 4.8]}, "seebeck_mass_in_electron_masses": {"300 K": [7.4, 7.4, 7.5, 7.7], "600 K": [7.1, 7.1, 7.1, 7.0], "900 K": [6.4, 6.4, 6.4, 6.3]}, "highest_power_factor_over_relaxation_time_1e10_W_per_m_K2_s": {"300 K": 25, "600 K": 41, "900 K": 47}, "doping_at_that_power_factor_per_cm3": {"300 K": 1e+21, "600 K": 1e+21, "900 K": 1e+21}, "seebeck_coefficient_at_that_power_factor_microvolt_per_K": {"300 K": 175, "600 K": 245, "900 K": 282}, "gap_of_these_bands_eV": 5.77}, "ground_state": {"method": "r²SCAN", "program": "dft", "energy_above_hull_meV_per_atom": 0, "magnetic_order": "none"}, "notes_on_the_results": {"notes": ["The bands are r²SCAN's, corrected by a fit to HSE06's own levels at 44 k-points. Near the edges the fit misses a point that is left out of it by about 4 meV, on average.", "The bands have a gap of 5.77 eV, against a gap of 4.59 eV in r²SCAN with spin–orbit coupling.", "Within 0.3 eV of their top, the valence bands have maxima at Γ (one valley, shared by 2 bands), at Γ (one valley, 0.10 eV lower) and at a point near k = (0.46, 0.05, 0.01) (4 valleys, 0.20 eV lower). Here k is in the reciprocal axes of the conventional cell. Valleys with a barrier of under 15 meV between them count as one.", "The highest power factor is sought among the dopings of 10¹⁷ to 10²¹ per cm³ that give the coefficient the carriers' own sign, and leave the Fermi level within 0.5 eV of the gap. At 300, 600 and 900 K it is still rising at one of those limits."]}, "run_times": {"this_property": ["r²SCAN+SOC single point with band energies, 7 runs (12 atoms, 75 k-points): from 10 s (bands at 8 k-points) to 56 s (bands at 113 k-points) on 16 vCPUs, summing to 3.9 min.", "r²SCAN+SOC single point with band energies (12 atoms, 75 k-points, bands at 4 k-points): 32 s on 4 vCPUs (Intel Xeon).", "Gaussian-process model of a hybrid's correction to the bands, 3 runs: 3 s each on 4 vCPUs (AMD EPYC), summing to 9 s.", "HSE06+SOC single point with band energies, 2 runs (12 atoms, 32 k-points, light settings): 5.8 min (bands at 16 k-points) and 8.4 min (bands at 20 k-points) on 16 vCPUs (Intel Xeon).", "BoltzTraP2, band interpolation and Boltzmann transport (12 atoms, 11 bands, 417 irreducible k-points): 11 s on 4 vCPUs (AMD EPYC).", "BoltzTraP2, band interpolation and search for valleys (12 atoms, 11 bands, 417 irreducible k-points): 5 s on 4 vCPUs (AMD EPYC).", "Together these used 4.9 vCPU-hours."]}}